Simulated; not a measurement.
{"formula": "TiAu2", "space_group": "I4/mmm", "property": "relaxed structure and ground state", "method": {"name": "r²SCAN", "program": "ABINIT 10.8.3", "in_general": "The crystal is relaxed with density functional theory in ABINIT, a plane-wave PAW code, using r²SCAN, a meta-GGA functional, with spin. DFT starts from a learned potential's guess (PET-MAD or PET-OMat) where that lies near the starting structure, and from the starting structure too where the guess goes far. A few collinear magnetic orders are tried wherever a moment survives, and the relaxation keeps the starting symmetry unless such an order lowers it. All this is at 0 K, for perfectly ordered crystals, without zero-point energy, spin–orbit coupling, a Hubbard U or long-range dispersion forces. ABINIT's PAW files are the JTH set, which was made with PBE."}, "caution": "Some of these results are doubtful; see the notes after them.", "structure": {"cell": {"a": 3.441, "c": 8.604}, "sites": [["Ti", "2a", 0, 0, 0], ["Au", "4e", 0, 0, 0.3357]], "relaxed_in": "r²SCAN", "starting_structure": "a calculated one from the Materials Project", "before_relaxation": {"space_group": "I4/mmm", "cell": {"a": 3.437, "c": 8.579}, "sites": [["Ti", "2a", 0, 0, 0], ["Au", "4e", 0, 0, 0.3356]]}}, "values": {"volume_Å3_per_atom": 16.98, "density_g_per_cm3": 14.4, "formation_energy_eV_per_atom": -0.486, "band_gap_eV": 0.0, "magnetic_order": "antiferromagnetic", "net_spin_moment_μB_per_formula_unit": 0.0, "largest_atomic_spin_moment_μB": 0.66}, "notes_on_the_results": {"notes": ["Relaxed TiAu₂: space group I4/mmm, 3 atoms in the primitive cell, 16.98 Å³ per atom, 14.40 g/cm³", "Neighbours: Ti has 10 Au (8 at 2.81 and 2 at 2.89 Å) and 4 Ti at 3.44 Å. Au has 5 Ti (4 at 2.81 and 1 at 2.89 Å) and 5 Au (1 at 2.83 and 4 at 2.85 Å).", "Formation energy: −0.486 eV per atom, from ω-Ti (space group P6/mmm, lower in r²SCAN than its usual form) and fcc Au (space group Fm-3m).", "Magnetism: antiferromagnetic, with no net moment. Spins are parallel out to 4.87 Å, and opposed in all of the Ti–Ti pairs at 4.94 Å and in none at 6.88 Å. The spins form alternating (001) layers, 4.3 Å apart. The moments within atomic spheres, whose radii are about 0.4 of each atom's shortest bond and so grow with it, are Ti ±0.66 μB.", "This is the lowest state found from six collinear starts. On the structure relaxed from parallel spins, rougher runs with fewer k-points give the states these energies in meV per Ti, by the share of Ti–Ti pairs that are opposed: this order (none at 3.44 Å and all at 4.94 Å), −60; parallel (0.5 μB on Ti), 0; half at 3.44 Å and half at 4.94 Å, +16.3; half at 3.44 Å and 1/4 at 4.94 Å (0.5 μB on Ti), +19.6; all at 3.44 Å and half at 4.94 Å (0.2 μB on Ti), +52. With each relaxed and with the full k-points, this state lies 21 meV per Ti below parallel spins. The list leaves out the state without moments, which lies at +50.", "The list's differences are far larger than the final runs', so its states probably have other fillings of the orbitals, and those differences aren't couplings of the spins.", "Band gap (r²SCAN): none, so it is a metal. The density of states at the Fermi level, averaged over about 0.1 eV, is 0.42 per eV per atom."]}, "run_times": {"this_calculation": ["ABINIT, r²SCAN single point, 10 runs: from 58 s (3 atoms, 512 k-points, light settings) to 18 min (12 atoms, 128 k-points, spin-polarised, light settings) on 16 vCPUs (AMD EPYC), summing to 58 min.", "The learned potential PET-OMat, finite-difference Hessian to precondition DFT's relaxation, 3 runs: from 9 s to 11 s (both of those: 3 atoms) on 4 vCPUs (AMD EPYC), summing to 30 s.", "ABINIT, r²SCAN relaxation, 4 runs (spin-polarised, 2 steps): from 4.3 min (3 atoms, 400 k-points) to 13 min (6 atoms, 432 k-points) on 16 vCPUs (AMD EPYC), summing to 33 min.", "ABINIT, r²SCAN single point with band energies (6 atoms, 432 k-points, bands at 130 k-points, spin-polarised): 8.9 min on 16 vCPUs (AMD EPYC).", "Together these used 27 vCPU-hours."]}}